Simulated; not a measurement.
{"formula": "Au7Zn2Ga", "space_group": "C2/c", "property": "Bader charges", "method": {"name": "r²SCAN, with Bader's analysis of the density", "program": "our DFT code", "known_error": "In our tests on over 100 crystals, our DFT code's and VASP's mean charges of an element differed by 0.01 e in the median, and by about 0.3 e at most, in perchlorates, where our DFT code's match a calculation with all the electrons."}, "notes": ["Sites are numbered by element in the order of the structure's list, and are given only where an element's atoms differ by 0.05 e or more.", "A Bader charge is not an oxidation state: in a salt it's usually smaller, and in an alloy it also counts how the atoms share the space.", "Our own script averages the atoms' charges, and gives any maximum of the density on a bond between two like atoms of a non-metal or metalloid to those atoms.", "Electrons between the atoms, as in an electride, count as an atom's unless the density has a maximum there.", "The values leave out spin–orbit coupling."], "values": {"mean_charges_e": {"Au": -0.31, "Zn": 0.69, "Ga": 0.78}, "charges_of_unlike_sites_e": {"Au1": -0.28, "Au2": -0.27, "Au3": -0.31, "Au4": -0.35}, "mean_basin_volumes_Å3": {"Au": 19.1, "Zn": 11.1, "Ga": 11.8}}, "structure": {"cell": {"a": 14.05, "b": 5.613, "c": 9.381, "beta": 115.12}, "sites": [["Au", "4e", 0, 0.1187, 0.25], ["Au", "8f", 0.0976, 0.3, 0.5728], ["Au", "8f", 0.1198, 0.1918, 0.027], ["Au", "8f", 0.1916, 0.4222, 0.3606], ["Zn", "8f", 0.2048, 0.0442, 0.8279], ["Ga", "4e", 0, 0.6029, 0.25]], "relaxed_in": "r²SCAN", "starting_structure": "a calculated one from the Alexandria database"}, "ground_state": {"method": "r²SCAN", "program": "our DFT code", "energy_above_hull_meV_per_atom": 29, "magnetic_order": "none"}, "run_times": {"this_property": ["Our DFT code, r²SCAN single point with Bader charges (20 atoms, 288 k-points): 48 s on 16 vCPUs (Intel Xeon)."]}}